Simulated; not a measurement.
{"formula": "La3Ir2Si4", "space_group": "C2/m", "property": "Bader charges", "method": {"name": "r²SCAN, with Bader's analysis of the density", "program": "our DFT code", "known_error": "In our tests on over 100 crystals, our DFT code's and VASP's mean charges of an element differed by 0.01 e in the median, and by about 0.3 e at most, in perchlorates, where our DFT code's match a calculation with all the electrons."}, "notes": ["Sites are numbered by element in the order of the structure's list, and are given only where an element's atoms differ by 0.05 e or more.", "A Bader charge is not an oxidation state: in a salt it's usually smaller, and in an alloy it also counts how the atoms share the space.", "Our own script averages the atoms' charges, and gives any maximum of the density on a bond between two like atoms of a non-metal or metalloid to those atoms.", "Electrons between the atoms, as in an electride, count as an atom's unless the density has a maximum there.", "The values leave out spin–orbit coupling."], "values": {"mean_charges_e": {"La": 1.57, "Ir": -2.01, "Si": -0.17}, "charges_of_unlike_sites_e": {"Si1": 0.1, "Si2": -0.44}, "mean_basin_volumes_Å3": {"La": 21.7, "Ir": 28.1, "Si": 19.1}}, "structure": {"cell": {"a": 11.668, "b": 4.05, "c": 8.469, "beta": 98.49}, "sites": [["La", "2a", 0, 0, 0], ["La", "4i", 0.333, 0, 0.3409], ["Ir", "4i", 0.3947, 0, 0.7269], ["Si", "4i", 0.0503, 0, 0.3835], ["Si", "4i", 0.2728, 0, 0.9297]], "relaxed_in": "r²SCAN", "starting_structure": "a calculated one from the Alexandria database"}, "ground_state": {"method": "r²SCAN", "program": "our DFT code", "energy_above_hull_meV_per_atom": 51, "magnetic_order": "none"}, "run_times": {"this_property": ["Our DFT code, r²SCAN single point with Bader charges (9 atoms, 480 k-points): 12 s on 16 vCPUs (AMD EPYC)."]}}